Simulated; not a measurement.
{"formula": "NaZnP", "space_group": "P4/nmm", "property": "infrared spectrum", "method": {"name": "r²SCAN, from the harmonic vibrations at Γ and the Born charges", "program": "dft", "known_error": "In our tests of r²SCAN on 200 measured infrared and Raman lines of 41 crystals, half of the frequencies were within 1.6% and nine in ten within 7%, soft ones worst, but no intensity was compared with a measurement."}, "notes": ["By symmetry, the optical modes are 2A1g + B1g + 3Eg, seen in Raman spectra alone; and 2A2u + 2Eu, seen in infrared spectra alone.", "Only a few kinds of bond are examined in naming a mode's motion, so it may also stretch others.", "The lines are at their harmonic, transverse frequencies. Stability away from Γ wasn't calculated. Intensities are areas, averaged over directions and for a mole of the formula as it's written. A relative one has the largest as 100, and is null where symmetry forbids the line. Brackets give the direction of the field that is absorbed. Only the main shares of the kinetic energy are given.", "The remaining notes are on the crystal's structure and ground state.", "A real form can lie above another if it is made at high pressure or temperature. DFT can also misrank two forms, as r²SCAN puts rutile above anatase, and hcp Co above bcc.", "The gap in r²SCAN is typically 20 to 30% too narrow, by our tests."], "caution": "The crystal's structure or ground state is in some doubt; see the notes after the results.", "values": {"infrared_active_lines": 4, "strongest_line_cm-1": 206, "its_intensity_km_per_mol": 885, "total_intensity_km_per_mol": 1105, "highest_polar_longitudinal_frequency_cm-1": 321, "lines": [{"frequency_cm-1": 117, "symmetry": "Eg", "relative_intensity": null, "raman_active": true, "kinetic_energy": "Zn 51%, P 33%, Na 16%"}, {"frequency_cm-1": 125, "symmetry": "Eu (⊥ c)", "relative_intensity": 0, "raman_active": false, "kinetic_energy": "Na 71%, Zn 29%"}, {"frequency_cm-1": 130, "symmetry": "B1g", "relative_intensity": null, "raman_active": true, "kinetic_energy": "Zn 100%"}, {"frequency_cm-1": 148, "symmetry": "Eg", "relative_intensity": null, "raman_active": true, "kinetic_energy": "Na 76%, Zn 24%"}, {"frequency_cm-1": 178, "symmetry": "A2u (∥ c)", "relative_intensity": 14, "raman_active": false, "kinetic_energy": "Na 80%"}, {"frequency_cm-1": 187, "symmetry": "A1g", "relative_intensity": null, "raman_active": true, "kinetic_energy": "Na 100%"}, {"frequency_cm-1": 206, "symmetry": "Eu (⊥ c)", "relative_intensity": 100, "raman_active": false, "kinetic_energy": "P 74%, Zn 16%", "motion": "stretches Zn–P"}, {"frequency_cm-1": 239, "symmetry": "Eg", "relative_intensity": null, "raman_active": true, "kinetic_energy": "P 67%, Zn 24%", "motion": "stretches Zn–P"}, {"frequency_cm-1": 291, "symmetry": "A2u (∥ c)", "relative_intensity": 11, "raman_active": false, "kinetic_energy": "P 64%, Zn 35%", "motion": "stretches Zn–P"}, {"frequency_cm-1": 301, "symmetry": "A1g", "relative_intensity": null, "raman_active": true, "kinetic_energy": "P 100%", "motion": "stretches Zn–P"}]}, "structure": {"origin_choice": 2, "cell": {"a": 4.03, "c": 6.864}, "sites": [["Na", "2c", 0.25, 0.25, 0.3552], ["Zn", "2a", 0.75, 0.25, 0], ["P", "2c", 0.25, 0.25, 0.7886]], "relaxed_in": "r²SCAN", "starting_structure": "a calculated one from the Materials Project"}, "ground_state": {"method": "r²SCAN", "program": "dft", "energy_above_hull_meV_per_atom": 21, "magnetic_order": "none"}, "notes_on_the_results": {"notes": ["The Born charges, as means over directions and each element's atoms, are 1.20 for Na, 1.62 for Zn and −2.82 for P. A line's dipole needn't follow from the mean Born charges, since their principal values run from 0.62 to 2.12 for Zn and from −3.21 to −2.03 for P.", "The remaining notes are on the crystal's structure and ground state.", "The crystal lies 21 meV per atom above another structure of this formula, one built by analogy with a form of KZnP, in space group P6_3/mmc."]}, "run_times": {"this_property": ["r²SCAN DFPT Γ-point phonons, permittivity and Born charges with their ground state (6 atoms, 192 k-points, 1,352-point k-mesh for the density and further k-points of its own for the field's response): 36 s on 16 vCPUs (Intel Xeon)."]}}